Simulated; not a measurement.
{"formula": "KLiNpBr5", "space_group": "C2/c", "property": "electric field gradients and quadrupole couplings", "method": {"name": "r²SCAN+U (U = 1 eV on Np)", "program": "dft", "known_error": "In our tests on 74 crystals, none a known magnet or with a U, 83 quadrupole couplings lay typically 10% from the measured ones, but small ones can be far off, and in four salts with nearly degenerate d orbitals Fe's Mössbauer splittings were mostly 1.6 to 3 times too large."}, "notes": ["The gradients are for atoms at rest. Vzz is the tensor's principal value of largest size. A coupling is the size of eQVzz/h, for the isotope's tabulated quadrupole moment Q (Stone, IAEA, INDC(NDS)-0833, 2021). A site's number counts its element's sites in the structure's order.", "Spin–orbit coupling is left out, which can move the gradients at and beside Np. In our tests it moved some heavy elements' by next to nothing, and Bi's in Bi₂Se₃ by over half.", "The gradients are those of the magnetic state, whose order, uneven filling of the orbitals or slight distortion can give a site a gradient or an asymmetry that the structure's symmetry forbids. Where it makes a site's atoms differ, the largest is given. An NQR line leaves out the hyperfine field of that order, which would split it.", "The remaining notes are on the crystal's structure and ground state.", "The ground state's moments on neptunium are the spins alone, without the orbital moments that spin–orbit coupling brings. The real moments on neptunium, and their order, may be quite different, or they may vanish.", "With spin–orbit coupling a gap in r²SCAN+U is usually too narrow, so it needn't be nearer the real one than the gap without.", "r²SCAN+U can choose the wrong magnetic order, or give one to a crystal that really has none."], "caution": "Some of these results are doubtful; see the notes after them.", "values": {"sites": {"K": {"Vzz_1e21_V_per_m2": 1.91, "asymmetry": 0.32, "isotope": "39K", "quadrupole_coupling_size_MHz": 2.78, "highest_NQR_line_MHz": 1.41}, "Li": {"Vzz_1e21_V_per_m2": 0.023, "asymmetry": 0.3, "isotope": "7Li", "quadrupole_coupling_size_MHz": 0.022, "highest_NQR_line_MHz": 0.011}, "Np": {"Vzz_1e21_V_per_m2": null}, "Br1": {"Vzz_1e21_V_per_m2": 10.5, "asymmetry": 0.84, "Vzz_axis": "along c", "isotope": "79Br", "quadrupole_coupling_size_MHz": 78.6, "highest_NQR_line_MHz": 43.7}, "Br2": {"Vzz_1e21_V_per_m2": 7.95, "asymmetry": 0.34, "Vzz_axis": "at 40° to its shortest bond (to Li)", "isotope": "79Br", "quadrupole_coupling_size_MHz": 59.3, "highest_NQR_line_MHz": 30.2}, "Br3": {"Vzz_1e21_V_per_m2": 8.47, "asymmetry": 0.18, "Vzz_axis": "at 33° to its shortest bond (to Li)", "isotope": "79Br", "quadrupole_coupling_size_MHz": 63.2, "highest_NQR_line_MHz": 31.8}}}, "structure": {"cell": {"a": 9.323, "b": 12.702, "c": 10.521, "beta": 113.07}, "sites": [["K", "4e", 0, 0.3613, 0.25], ["Li", "4e", 0, 0.689, 0.25], ["Np", "4a", 0, 0, 0], ["Br", "4e", 0, 0.0996, 0.25], ["Br", "8f", 0.1287, 0.1999, 0.6262], ["Br", "8f", 0.1821, 0.4326, 0.9402]], "relaxed_in": "r²SCAN+U (U = 1 eV on Np)", "starting_structure": "a calculated one from the Alexandria database"}, "ground_state": {"method": "r²SCAN+U", "program": "dft", "energy_above_hull_meV_per_atom": 45, "magnetic_order": "ferromagnetic", "kind_of_order_is_decided_in_this_method": false}, "notes_on_the_results": {"notes": ["In 10²¹ V/m², Vzz comes out as +13.8 (asymmetry 0.96) at Np. That isn't given as a value, since the f shell may be partly filled, and this calculation can't be relied on for which of its orbitals are filled.", "By Löwdin's projections, Br1's p orbital along the axis of Vzz holds 1.71 electrons, and the two across it 1.85 each on average; Br2's p orbital along the axis of Vzz holds 1.79 electrons, and the two across it 1.89 each on average; Br3's p orbital along the axis of Vzz holds 1.79 electrons, and the two across it 1.89 each on average. These counts move charge from anions to cations, so they compare only between sites with like neighbours, and to about 0.03 electron. In our tests an imbalance of under 0.2 electron followed the gradient poorly.", "Where the asymmetry is near 1, Vzz's sign and axis say little.", "The remaining notes are on the crystal's structure and ground state.", "The magnetic order is undecided, since the lowest states are too close to rank with confidence.", "The electrons with a U may settle in several states, and this is the lowest that a search found in this cell."]}, "run_times": {"this_property": ["r²SCAN+U single point with electric field gradients (16 atoms, 96 k-points, spin-polarised): 66 s on 16 vCPUs (Intel Xeon).", "r²SCAN+U single point (16 atoms, 96 k-points, spin-polarised): 1.9 min on 16 vCPUs (Intel Xeon).", "Together these used 47 vCPU-minutes."]}}